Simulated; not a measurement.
{"formula": "Na2Cu(SO4)2·2H2O", "space_group": "P2_1/c", "property": "surface energy and band edges", "of": {"face": "(1 0 0)", "termination": "half a plane of CuO2, with H at 0.36 Å beneath it as cut"}, "method": {"name": "r²SCAN on a slab, with HSE06 for the band edges that are marked so", "program": "dft", "known_error": "Magnets with a gap are untested, and on ten faces of other crystals ionisation energies were on average 0.8 eV too low in r²SCAN and 0.4 eV off in HSE06, and up to 1.7 and 1.1 too low."}, "notes": ["The slab was started in the crystal's magnetic order, and no other was tried at the face.", "The band edges are the crystal's own, and leave out the face's states in the gap.", "The moments are sizes, for each element's outermost atoms, however deep those lie. Each is within a sphere whose radius is about 0.4 of its atom's shortest bond, so a change in that bond at the face changes the value by that alone.", "The cut leaves half of one plane on each side, and a face that ends in a whole plane can have very different values.", "The cut breaks 8.6 Cu–O (1.94 to 2.51 Å) and 5.7 Na–O (2.54 Å) bonds per nm², besides 5.7 H···O (1.65 Å) hydrogen bonds, for the two new faces together.", "The slab's atoms weren't shaken in DFT, so any distortion that orders the orbitals at the face may have been missed. In our tests with a U on six faces whose ions have a choice of orbitals, shaking lowered two surface energies, by 12 and 23%.", "The slab is bare and stoichiometric. A learned potential (PET-OMat) chose its cut and starting positions, from which r²SCAN relaxed it, with its middle held. A reconstruction may have been missed.", "The remaining notes are on the crystal's structure and ground state.", "r²SCAN can choose the wrong magnetic order, or give one to a crystal that really has none."], "caution": "Some of these results are doubtful; see the notes after them.", "values": {"surface_energy_J_per_m2": 0.5, "ionisation_energy_eV": 6.78, "electron_affinity_eV": 5.1, "ionisation_energy_hse06_eV": 8.08, "electron_affinity_hse06_eV": 3.84, "gap_at_face_eV": 0.94, "filled_surface_states_above_valence_top_eV": 0.14, "empty_surface_states_below_conduction_bottom_eV": 0.6, "tensile_surface_stress_averaged_over_directions_N_per_m": 0.6, "outer_atoms_move_out_from_slab_middle_A": {"O": -0.15, "Cu": -0.46}, "moment_within_spheres_of_topmost_atoms_μB": {"Cu": 0.62}, "their_moment_within_spheres_in_the_crystal_μB": {"Cu": 0.73}}, "structure": {"cell": {"a": 5.769, "b": 12.597, "c": 5.546, "beta": 109.02}, "sites": [["Na", "4e", 0.4288, 0.124, 0.7918], ["Cu", "2a", 0, 0, 0], ["H", "4e", 0.0688, 0.2006, 0.018], ["H", "4e", 0.2934, 0.1451, 0.2182], ["S", "4e", 0.2405, 0.6183, 0.0423], ["O", "4e", 0.0034, 0.6725, 0.9833], ["O", "4e", 0.1694, 0.1351, 0.049], ["O", "4e", 0.2355, 0.5422, 0.8304], ["O", "4e", 0.2973, 0.5578, 0.2825], ["O", "4e", 0.4417, 0.6941, 0.0574]], "relaxed_in": "r²SCAN", "starting_structure": "a measured one from the Crystallography Open Database", "slab": {"atoms": 114, "thickness_A": 16.4, "surface_cell": {"a": 5.55, "b": 12.6, "gamma": 90.0}}}, "ground_state": {"method": "r²SCAN", "program": "dft", "energy_above_hull_meV_per_atom": 0, "magnetic_order": "ferromagnetic", "kind_of_order_is_decided_in_this_method": false}, "notes_on_the_results": {"notes": ["Relaxing moves Cu atoms by up to 2.2 Å, so the values are of a face that has rearranged, and may no longer end as it was cut.", "The remaining notes are on the crystal's structure and ground state.", "The magnetic order is undecided, since the lowest states are too close to rank with confidence.", "Without a U, the gap in r²SCAN of a compound with moments on an open d shell can be several times too narrow."]}, "run_times": {"this_property": ["The learned potential PET-OMat, first guess at the structure, which DFT may not use (38 atoms): 12 s on 4 vCPUs (Intel Xeon).", "The learned potential PET-OMat, screening and relaxations of candidate slabs, 4 runs: from 4.4 min (at most 96 atoms, 1 face) to 16 min (at most 200 atoms, 11 faces) on 16 vCPUs (AMD EPYC), summing to 30 min.", "r²SCAN relaxation in a fixed cell, 6 runs (spin-polarised, cell with vacuum): from 3.3 min (38 atoms, 9 k-points, 8 steps) to 46 min (114 atoms, 8 k-points, 9 steps) on 16 vCPUs, summing to 2.4 h.", "r²SCAN single point, 12 runs (spin-polarised): from 36 s (38 atoms, 40 k-points) to 9.8 min (114 atoms, 15 k-points, cell with vacuum) on 16 vCPUs, summing to 38 min.", "r²SCAN single point with band energies, 4 runs (spin-polarised): from 24 s (38 atoms, 20 k-points, bands at 1 k-point) to 25 min (114 atoms, 15 k-points, bands at 18 k-points, cell with vacuum) on 16 vCPUs, summing to 45 min.", "HSE06 single point with band energies (38 atoms, 20 k-points, bands at 1 k-point, spin-polarised): 5.9 min on 16 vCPUs (Intel Xeon).", "HSE06 single point, 2 runs (spin-polarised, cell with vacuum): 19 min (38 atoms, 9 k-points) and 35 min (76 atoms, 3 k-points) on 16 vCPUs.", "HSE06 single point, unfinished (76 atoms, 6 k-points, spin-polarised, cell with vacuum): 6.7 h on 16 vCPUs (Intel Xeon).", "Together these used 192 vCPU-hours.", "These runs were for 3 cuts of its faces together."]}}